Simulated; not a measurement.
{"formula": "C12H8Cl2N2", "space_group": "P2_1/c", "property": "refractive index and optical absorption", "method": {"name": "r²SCAN+rVV10 by independent particles, moved to HSE06's gap, without excitons, local fields, phonons or spin–orbit coupling", "program": "dft", "known_error": "In our tests on three crystals of molecules or rare-gas atoms the refractive index was 6 to 9% too high, partly because their relaxed cells are denser than the measured ones."}, "notes": ["Local fields, which are strong in a molecule or a molecular ion, would lower the index most along its bonds, and can halve the birefringence.", "The onsets rest on HSE06's gap, which is too narrow in such crystals, and leave out excitons, which lower a real edge and so take back much of that error, or reverse it. In our two tests, that gap lay 0.3 and 0.4 eV above the measured edge of absorption.", "Coordinates of k are in the reciprocal axes of the conventional cell.", "The remaining notes are on the crystal's structure and ground state.", "In a crystal of molecules, the gap in r²SCAN+rVV10 was typically 35 to 45% narrower than by G₀W₀ in our tests."], "structure": {"cell": {"a": 9.725, "b": 4.637, "c": 11.246, "beta": 90.89}, "sites": [["C", "4e", 0.114, 0.1435, 0.3604], ["C", "4e", 0.1287, 0.2368, 0.4785], ["C", "4e", 0.2024, 0.5623, 0.8161], ["C", "4e", 0.2324, 0.1184, 0.5508], ["C", "4e", 0.3066, 0.6725, 0.8893], ["C", "4e", 0.3222, 0.5858, 0.0068], ["H", "4e", 0.0338, 0.2331, 0.3037], ["H", "4e", 0.1917, 0.6346, 0.7247], ["H", "4e", 0.2426, 0.19, 0.6422], ["H", "4e", 0.4034, 0.6757, 0.0623], ["N", "4e", 0.0458, 0.0546, 0.0332], ["Cl", "4e", 0.419, 0.5758, 0.3312]], "relaxed_in": "r²SCAN+rVV10", "starting_structure": "a measured one from the Crystallography Open Database"}, "values": {"refractive_index_at_long_wavelengths": 2.02, "electronic_permittivity": 4.07, "refractive_index_at_589_nm": 2.22, "refractive_index_at_589_nm_by_polarisation": {"at 18° from c": 1.95, "along b": 2.32, "at 17° from a": 2.35}, "birefringence_at_long_wavelengths": 0.208, "birefringence_at_589_nm": 0.403, "abbe_number": 4.7, "onset_of_direct_absorption_at_1_per_μm_eV": 3.0, "onset_above_band_gap_eV": 0.02, "onset_of_direct_absorption_at_10_per_μm_eV": 3.04, "direct_absorption_at_589_nm_per_μm": 0, "efficiency_of_an_ideal_solar_cell_0.5_μm_thick_by_direct_absorption_percent": 4.5}, "ground_state": {"method": "r²SCAN+rVV10", "program": "dft", "energy_above_hull_meV_per_atom": 385, "magnetic_order": "none"}, "notes_on_the_results": {"notes": ["Every transition is moved up by 0.75 eV, which makes the least direct gap 2.99 eV, as in HSE06. That is also its band gap, to within 0.02 eV.", "The transition across r²SCAN+rVV10's least direct gap, at a point near k = (0.48, 0.46, 0.06), is forbidden or nearly so: its Kane energy 2|p|²/m is under 0.01 eV. The first transition at that point whose mean Kane energy is 1 eV or more lies 0.08 eV higher. But absorption is strong just above that gap, so the transition across the least direct gap doesn't describe the edge.", "The polarisations' onsets lie close together: their spread, from where one reaches 1 per μm to where all do, is 0.05 eV.", "Up to 10 eV, the mean ε₂, smoothed by 0.1 eV, has 6 peaks, of which the lowest in energy and the most prominent are 11 at 3.2 eV, 1.7 at 4.3 eV, 2.0 at 5.1 eV and 3.6 at 6.5 eV.", "Sunlight (AM1.5G) offers 2.0 mA/cm² above the band gap of 2.98 eV, of which a film 500 nm thick on a mirror, with no reflection at its front, absorbs 1.8. With only the radiative loss of a perfect absorber with that gap, a film's efficiency would be 4.5%."]}, "run_times": {"this_property": ["HSE06 single point with band energies (48 atoms, 20 k-points, bands at 7 k-points): 29 s on 16 vCPUs (Intel Xeon).", "r²SCAN+rVV10 single point with independent-particle optics (48 atoms, 36 k-points, 18-point k-mesh for the optics, 200 bands, k·p interpolation between the k-points): 37 s on 16 vCPUs (Intel Xeon).", "r²SCAN+rVV10 single point with independent-particle optics (48 atoms, 36 k-points, 1 k-point for the optics, 63 empty bands): 24 s on 16 vCPUs (Intel Xeon).", "Together these used 24 vCPU-minutes."]}}